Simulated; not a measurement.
{"formula": "Sc4AuAlC2", "space_group": "P-6m2", "property": "plasma frequency and Fermi velocity", "method": {"name": "r²SCAN", "program": "The DFT code and BoltzTraP2 26.3.1", "known_error": "In our tests on 28 metals, its plasma frequencies missed the measured ones by 13% in the median and were mostly too high, most of all in the magnets Fe and FeSn, at 1.7 and 2.6 times the measured."}, "notes": ["BoltzTraP2 interpolated the bands from 882 irreducible k-points. The sums over the Fermi surface are at 300 K, without spin–orbit coupling. The plasma frequency is Drude's, unscreened. All electrons are taken to have one mean free path λ, which isn't calculated. Correlations that make electrons heavier are left out.", "These are the figures of the magnetic order that is given, and can change much with that order."], "caution": "The crystal's structure or ground state is in some doubt; see the notes after the results.", "values": {"plasma_frequency_eV": 3.24, "rms_fermi_velocity_1e5_m_per_s": 3.87, "resistivity_times_mean_free_path_1e-16_ohm_m2": 22.0, "lowest_plasma_frequency_eV": 1.03, "highest_plasma_frequency_eV": 3.9, "resistivity_times_mean_free_path_along_best_axis_1e-16_ohm_m2": 15.7, "resistivity_times_mean_free_path_along_worst_axis_1e-16_ohm_m2": 113, "spin_polarisation_of_current_percent": -12}, "structure": {"cell": {"a": 3.348, "c": 14.157}, "sites": [["Sc", "2g", 0, 0, 0.3275], ["Sc", "2h", "1/3", "2/3", 0.1548], ["Au", "1a", 0, 0, 0], ["Al", "1d", "1/3", "2/3", 0.5], ["C", "2i", "2/3", "1/3", 0.2377]], "relaxed_in": "r²SCAN", "starting_structure": "a calculated one from the Open Quantum Materials Database"}, "ground_state": {"method": "r²SCAN", "program": "dft", "energy_above_hull_meV_per_atom": 101, "magnetic_order": "ferromagnetic"}, "notes_on_the_results": {"notes": ["The plasma frequency is 3.90 eV in the ab plane and 1.03 along c, with a root mean square of 3.24.", "The resistivity times λ is 15.7 × 10⁻¹⁶ Ω m² in the ab plane and 113 along c, with a harmonic mean of 22.0.", "The mean plasma frequency is 2.15 eV for the majority spin and 2.42 eV for the minority spin, which add in squares. In these sums the two spins have 0.36 and 0.10 states per eV and atom, with root-mean-square velocities of 2.89 and 6.31 × 10⁵ m/s. With one relaxation time, the current's spin polarisation is 12%, in favour of the minority spin.", "The remaining notes are on the crystal's structure and ground state.", "DFT often gives a metal weak moments that the real one lacks, so this one's may not be real."]}, "run_times": {"this_property": ["r²SCAN single point with band energies, 7 runs (8 atoms, 900 k-points, spin-polarised): from 14 s (bands at 72 k-points) to 49 s (bands at 882 k-points) on 16 vCPUs, summing to 3.5 min.", "BoltzTraP2, band interpolation and Boltzmann transport, 4 runs (8 atoms): from 7 s (8 bands, 72 irreducible k-points) to 16 s (10 bands, 882 irreducible k-points) on 4 vCPUs (AMD EPYC), summing to 37 s.", "Together these used 59 vCPU-minutes."]}}